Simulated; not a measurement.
{"formula": "Lu6Si4O17", "space_group": "P2/c", "property": "band gap", "method": {"name": "HSE06, without phonons or spin–orbit coupling, but for the values that name the coupling", "program": "dft"}, "notes": ["The change that spin–orbit coupling makes to the gap is from HSE06 made self-consistent with it."], "structure": {"cell": {"a": 10.612, "b": 6.734, "c": 10.361, "beta": 112.04}, "sites": [["Lu", "4g", 0.0745, 0.1557, 0.4277], ["Lu", "4g", 0.3264, 0.4013, 0.6989], ["Lu", "4g", 0.4531, 0.2526, 0.0339], ["Si", "4g", 0.1139, 0.3664, 0.8952], ["Si", "4g", 0.2773, 0.0793, 0.2356], ["O", "2e", 0, 0.5466, 0.25], ["O", "4g", 0.0565, 0.1696, 0.9455], ["O", "4g", 0.1335, 0.1427, 0.2477], ["O", "4g", 0.1432, 0.4524, 0.5066], ["O", "4g", 0.2531, 0.3296, 0.8692], ["O", "4g", 0.2565, 0.0983, 0.6227], ["O", "4g", 0.3478, 0.2709, 0.1909], ["O", "4g", 0.3902, 0.0186, 0.3875], ["O", "4g", 0.4813, 0.4162, 0.61]], "relaxed_in": "r²SCAN", "starting_structure": "a guess, made by putting other elements into another crystal's structure, and relaxing or resizing it with learned potentials"}, "values": {"band_gap_eV": 6.25, "gap_type": "direct", "valence_top_at": "Γ", "conduction_bottom_at": "Γ", "least_direct_gap_eV": 6.25, "band_gap_with_spin_orbit_eV": 6.23, "least_direct_gap_with_spin_orbit_eV": 6.23}, "ground_state": {"method": "r²SCAN", "program": "dft", "energy_above_hull_meV_per_atom": 2, "band_gap_eV": 5.02, "magnetic_order": "none"}, "notes_on_the_results": {"on_the_method": {"known_error": "In our tests on 19 crystals other than halides to which it gave over 6 eV, HSE06 missed the measured gap, mostly an edge of absorption, by 0.65 eV on average, and was usually too narrow."}}, "run_times": {"this_property": ["HSE06 single point with band energies, 2 runs (54 atoms): 63 s (9 k-points, bands at 7 k-points) and 68 s (12 k-points, bands at 6 k-points) on 32 vCPUs (AMD EPYC).", "r²SCAN+SOC single point with band energies (54 atoms, 12 k-points, with a search for the band edges over many further k-points): 87 s on 16 vCPUs (AMD EPYC).", "HSE06+SOC single point (54 atoms, 9 k-points): 3.4 min on 32 vCPUs (AMD EPYC).", "Together these used 3.4 vCPU-hours."]}}